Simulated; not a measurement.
{"property": "binding of a point defect to a dislocation", "host": "SiC", "host_structure": "zinc-blende", "dislocation": "perfect screw dislocation", "burgers_vector": "1/2⟨110⟩, 3.08 Å long", "line": "⟨110⟩", "form": "glide set, reconstructed with a double period, which in r²SCAN lies 0.05 eV/Å above the lowest form found", "defect": "C vacancy", "series": ["Substitutes for C, and its vacancy, at the perfect screw dislocation (glide set) in 3C-SiC, by defect", "C vacancy at the dislocations of 3C-SiC, by dislocation"], "definition": "The defect's energy in the perfect crystal less that at its best place found at the core, each over the same cell without it, so that a positive value means attraction. The defect is defined by the atoms added and removed, and may take any shape. The main value has the Fermi level at the middle of each method's own gap, and on each side the charge that HSE06 makes stable there, among those found. The cores' own bands keep their filling.", "cell": "A periodic cell of 576 atoms, 12.3 Å long along the line, has two straight dislocations of opposite sign. Each lies 15 Å from the nearest other, and the cell was strained to cancel its mean stress, except along the line. They were begun undissociated, and the cell is too small for widely split partials. One dislocation takes the defect.", "method": "Plane-wave PAW DFT in our DFT code, at 0 K, with no vibrations or spin–orbit coupling. Every run has a cutoff of 330 eV (the middle of its fade, and below the program's default for many elements) and Gaussian smearing of 0.01 eV. r²SCAN relaxed the structures, at its own lattice. The values in HSE06 and a dielectric-dependent r²SCAN hybrid (15.3% exact exchange, which is 1/ε∞ in r²SCAN) are single points on those. Each supercell's energy follows our DFT code's search for lower electronic states, magnetic ones included. The reference is a perfect supercell of 576 atoms with the same length along the line. Forces are under 0.02 eV/Å, at the k-point (¼, ¼, ¼). Charged cells have Kumagai and Oba's correction, with r²SCAN's static permittivity (a mean of 9.8), and the two cells are aligned by the potential at the atoms farthest from the cores. A charge counts only where our own test finds its carriers bound to the defect, and not spread through the cell or along a core. A carrier that only a hybrid's own relaxation would trap is missed.", "search": "At the core the learned potential PET-MAD made 61 relaxations, from unlike sites and from random leaps. At each charge of the main search another learned potential relaxed 41 starts. In 124 more in all, a neighbour had filled the vacancy. DFT relaxed 15 structures: the lowest of those and some sites picked for their strain or bonding, and at other charges its own lowest and some with a bond opened. The perfect crystal was searched likewise, with 6 in DFT.", "known_errors": "This kind of calculation missed its small check against measurements. In Si, r²SCAN binds neutral O 44% and neutral B 90% more strongly than measured, and neutral Au 53% more weakly, though measurements average over sites. A weaker check of sites, mostly against images of nitride alloys, passed with 9 of 10: in eight cases in GaN, AlN and diamond (four from one experiment) r²SCAN puts the solute on the observed side of the core, as its size alone would, and in GaN it picks the dislocation that gathers more Al, but not the one that gathers more Mg. Binding energies in other hosts, and the charge levels, are unchecked. In 15 repeats, a cell with 1.8 times the atoms changed r²SCAN's binding by 0.025 eV (3%) on average, and by up to 0.08 eV (20%) for a charged dopant in GaAs. In 5, a longer line changed it by 0.016 eV (1%) on average. In 29 random cases, two searches from different seeds, one twice as wide and neither with exchanges of atoms, gave main values within 0.05 eV in 25. For a vacancy and an interstitial in SiC they differed by 0.6 and 0.7 eV (19 and 66%). In 6 cases the energy at some charge differed by over 0.1 eV, so the other charges and the levels are less sure. On 67 bindings in 14 semiconductors, r²SCAN in VASP differed by 0.024 eV (2%) on average, and at most by 0.18 eV (43%), for Cu in InP. That leaves out five in which VASP ended in another spin state, and those in which it gave no value. In 58 tests of r²SCAN, PBEsol and RPBE on small cells, these settings gave forces within 0.5% of those at 600 eV with the default cores.", "doubts": ["Some of these results are doubtful; see the notes after them."], "charge": {"at_the_core": 2, "in_the_perfect_crystal": 2}, "binding_energy_eV": {"r²SCAN": 2.34, "HSE06": 2.17, "dielectric-dependent r²SCAN hybrid": 2.38}, "agreement": "All find attraction. They span 0.21 eV, or 9% of their mean size.", "by_charge": {"+2": {"r²SCAN at the core": "3 Si at 1.77–2.14 Å from the defect's middle, 0.0 μB", "r²SCAN in the perfect crystal": "4 Si at 2.01–2.02 Å from the defect's middle, 0.0 μB", "binding_eV": {"r²SCAN": 2.34, "HSE06": 2.17}}, "+1": {"r²SCAN at the core": "3 Si at 1.75–2.16 Å from the defect's middle, 1.0 μB", "r²SCAN in the perfect crystal": "4 Si at 1.93–1.94 Å from the defect's middle, 1.0 μB", "binding_eV": {"r²SCAN": 2.96, "HSE06": 2.8}}, "0": {"r²SCAN at the core": "3 Si + 1 C at 1.75–2.10 Å from the defect's middle, 0.0 μB", "r²SCAN in the perfect crystal": "4 Si at 1.84–1.86 Å from the defect's middle, 0.0 μB", "binding_eV": {"r²SCAN": 3.44, "HSE06": 3.22}}, "−1": {"r²SCAN at the core": "2 Si at 1.62–1.70 Å from the defect's middle, 1.0 μB", "r²SCAN in the perfect crystal": "leaves electrons in a band"}, "−2": {"r²SCAN at the core": "3 Si at 1.53–2.10 Å from the defect's middle, 0.0 μB, but not stable while the clean core is neutral, so the core itself may hold these carriers", "r²SCAN in the perfect crystal": "4 Si at 1.28–1.88 Å from the defect's middle, 0.0 μB, and metastable, as freeing carriers to a band gains 1.27 eV"}}, "charge_levels": {"about": "Transitions between the charges that count, in eV above the perfect crystal's valence edge, so with no shallow, hydrogen-like ones. HSE06 has only the charges that r²SCAN makes stable in or near its gap, at the core or in the crystal. The core's are given only within the window in which the clean core stays neutral, as judged by the clean array's bands and by opening a bond to trap two carriers.", "r²SCAN": {"crystal's_gap": 1.72, "in_the_perfect_crystal": {"+2/+1": 1.31, "+1/0": 1.53}, "window": [0.28, 1.72], "at_the_core": {"+2/+1": 0.68, "+1/0": 1.05, "0/−1": 1.68}, "binding_eV_with_the_Fermi_level_at_the_window's_ends": [2.34, 3.47]}, "HSE06": {"crystal's_gap": 2.23, "in_the_perfect_crystal": {"+2/+1": 1.75, "+1/0": 1.82}, "window": [0.49, 2.23], "at_the_core": {"+2/+1": 1.12, "+1/0": 1.4, "0/−1": 2.12}, "binding_eV_with_the_Fermi_level_at_the_window's_ends": [2.17, 3.34]}}, "by_place": {"about": "r²SCAN's binding at each unlike place that it relaxed, with the charge 0 there and in the perfect crystal.", "columns": ["x from the core's middle (Å)", "y", "the clean site's volume (% over the crystal's)", "nearest atoms", "binding (eV)"], "rows": [[0.5, -0.3, -5.6, "3 Si + 1 C at 1.75–2.10 Å from the defect's middle", 3.44], [0.5, -0.3, -5.7, "3 Si + 1 C at 1.73–2.13 Å from the defect's middle", 3.42], [-7.7, -7.7, 0.3, "4 Si at 1.84–1.87 Å from the defect's middle", 0.01, "between the dislocations"]]}, "structures_in_r²SCAN": {"about": "Of the main states. Atoms are given in Å from the middle of the defect, with z along the line, and at the core y normal to {111}. The crystal's nearest neighbours are 1.89 Å apart.", "clean_core": {"period_ang": 6.16, "in_6.16_ang_of_line": {"rings_of_3_4_5_or_7_atoms": {"5": 4, "7": 8}, "atoms_without_their_four_usual_neighbours": {"C bonded to 1 C and 3 Si": 2, "Si bonded to 3 C and 1 Si": 2}}, "shortest_and_longest_bonds_ang": {"Si–C": [1.82, 2.04], "C–C": [1.68, 1.68], "Si–Si": [2.52, 2.52]}, "least_and_greatest_bond_angle_deg": [89, 128]}, "at_the_core": {"ang_from_the_core's_middle": 0.6, "clean_site's_Voronoi_volume_percent_over_the_crystal's": -5.6, "clean_site's_neighbours": {"C": 1, "Si": 3}, "electron's_potential_energy_at_the_clean_site_over_the_far_atoms'_eV": -0.74, "nearest_atoms": "3 Si at 1.77–2.14 Å from the defect's middle", "ang_off_its_site": 0.02, "host_atoms_that_moved_over_0.3_bonds": 1, "moment_added_to_the_cell_muB": 0.0, "charge_correction_eV": 0.36, "atoms": ["Si -1.12 0.79 1.12", "Si -0.14 -1.81 0.39", "Si 1.68 0.78 1.06", "C 0.02 0.00 -2.50", "C 2.47 0.09 -0.55", "C 0.79 -2.40 -1.09", "Si 1.63 0.74 -2.11", "C -1.17 2.63 0.44", "Si -1.38 0.97 -2.39", "C -1.91 -2.33 0.00", "C -2.92 0.16 1.03", "C 0.78 -2.32 2.01", "Si 2.57 -1.79 -0.83", "Si -0.11 -1.80 -2.71", "Si 0.59 3.27 0.03", "C 1.52 2.61 1.47"]}, "in_the_perfect_crystal": {"nearest_atoms": "4 Si at 2.01–2.02 Å from the defect's middle", "ang_off_its_site": 0.0, "host_atoms_that_moved_over_0.3_bonds": 0, "moment_added_to_the_cell_muB": 0.0, "charge_correction_eV": 0.38, "atoms": ["Si -0.95 0.67 -1.64", "Si -0.95 0.67 1.64", "Si 0.00 -2.02 0.00", "Si 1.90 0.67 0.00", "C 2.65 -0.01 -1.54", "C 0.89 -2.50 1.54", "C 0.89 -2.50 -1.54", "C 2.65 -0.01 1.54", "C -0.88 2.51 -1.53", "C -2.66 -0.01 -1.53", "C -0.88 2.51 1.53", "C -2.66 -0.01 1.53", "C 1.76 2.51 0.00", "C -1.78 -2.50 0.00", "C 0.01 -0.01 -3.07", "C 0.01 -0.01 3.07"]}}, "notes_on_the_results": {"doubts": ["This form of the core is metastable, and its atoms have moved, so part of the binding may be its own fall towards a lower form."]}, "run_times": ["r²SCAN relaxation of the host alone in the dipole's cell, with a search for lower electronic states, in our DFT code (576 atoms): 334 s on 16 vCPUs (AMD EPYC).", "a search of a defect's sites and shapes, with the learned potential PET-MAD, 2 runs (576 atoms): 171 to 374 s each on 16 vCPUs (AMD EPYC, Intel Xeon).", "r²SCAN relaxation of the defect in the dipole's cell, with a search for lower electronic states, in our DFT code, 15 runs (575 atoms): 24 to 43 s each on one H100.", "relaxations with a learned potential, and not DFT, 19 runs (575 atoms): 3 to 11 s each on one shared H100.", "HSE06 single point of the defect in the dipole's cell, with a search for lower electronic states, in our DFT code, 5 runs (575 atoms): 30 to 35 s each on one H100.", "HSE06 single point of the host alone in the dipole's cell, with a search for lower electronic states, in our DFT code (576 atoms): 31 s on one H100.", "r²SCAN relaxation of carriers that the clean core traps, in the dipole's cell, with a search for lower electronic states, in our DFT code, 4 runs (576 atoms): 308 to 1,838 s each on 16 vCPUs (AMD EPYC).", "HSE06 single point of carriers that the clean core traps, in the dipole's cell, with a search for lower electronic states, in our DFT code (576 atoms): 28 s on one H200.", "HSE06 single point of carriers that the clean core traps, in the dipole's cell, with a search for lower electronic states, in our DFT code (576 atoms): 31 s on one H100.", "dielectric-dependent r²SCAN hybrid single point of the defect in the dipole's cell, with a search for lower electronic states, in our DFT code (575 atoms): 40 s on one H100.", "dielectric-dependent r²SCAN hybrid single point of the host alone in the dipole's cell, with a search for lower electronic states, in our DFT code (576 atoms): 40 s on one H200.", "r²SCAN relaxation of the host alone in the perfect supercell, with a search for lower electronic states, in our DFT code (576 atoms): 245 s on 16 vCPUs (AMD EPYC).", "r²SCAN relaxation of the defect in the perfect supercell, with a search for lower electronic states, in our DFT code, 3 runs (575 atoms): 363 to 1,487 s each on 16 vCPUs (AMD EPYC).", "r²SCAN relaxation of the defect in the perfect supercell, with a search for lower electronic states, in our DFT code, 3 runs (575 atoms): 25 to 50 s each on one H100.", "HSE06 single point of the defect in the perfect supercell, with a search for lower electronic states, in our DFT code, 3 runs (575 atoms): 28 to 29 s each on one H100.", "HSE06 single point of the host alone in the perfect supercell, with a search for lower electronic states, in our DFT code (576 atoms): 29 s on one H200.", "dielectric-dependent r²SCAN hybrid single point of the defect in the perfect supercell, with a search for lower electronic states, in our DFT code (575 atoms): 38 s on one H100.", "dielectric-dependent r²SCAN hybrid single point of the host alone in the perfect supercell, with a search for lower electronic states, in our DFT code (576 atoms): 36 s on one H200."]}